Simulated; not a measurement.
{"formula": "Cs2ZnOs(CN)6", "space_group": "Fm-3m", "property": "infrared spectrum", "method": {"name": "r²SCAN, from the harmonic vibrations at Γ and the Born charges", "program": "dft", "known_error": "In our tests of r²SCAN on 200 measured infrared and Raman lines of 41 crystals, half of the frequencies were within 1.6% and nine in ten within 7%, soft ones worst, but no intensity was compared with a measurement."}, "notes": ["Only a few kinds of bond are examined in naming a mode's motion, so it may also stretch others.", "The lines are at their harmonic, transverse frequencies, and a negative one is imaginary. Stability away from Γ wasn't calculated. Intensities are areas, averaged over directions and for a mole of the formula as it's written. A relative one has the largest as 100, and is null where symmetry forbids the line. Only the main shares of the kinetic energy are given.", "The values leave out spin–orbit coupling.", "The remaining notes are on the crystal's structure and ground state.", "The gap in r²SCAN is typically 20 to 30% too narrow, by our tests.", "With spin–orbit coupling a gap in r²SCAN is usually too narrow, so it needn't be nearer the real one than the gap without."], "caution": "Some of these results are doubtful; see the notes after them.", "structure": {"cell": {"a": 10.614}, "sites": [["Cs", "8c", 0.25, 0.25, 0.25], ["Zn", "4a", 0, 0, 0], ["Os", "4b", 0.5, 0.5, 0.5], ["C", "24e", 0.31, 0, 0], ["N", "24e", 0.2, 0, 0]], "relaxed_in": "r²SCAN", "starting_structure": "a calculated one from the Materials Cloud three-dimensional crystals database, as copied in the data set Massive Atomic Diversity"}, "values": {"infrared_active_lines": 6, "strongest_line_cm-1": null, "as_calculated_for_the_unstable_structure": {"strongest_line_cm-1": 2123, "its_intensity_km_per_mol": 5602, "total_intensity_km_per_mol": 6964, "highest_polar_longitudinal_frequency_cm-1": 2148, "lines": [{"frequency_cm-1": -38, "symmetry": "T1g", "relative_intensity": null, "raman_active": false, "kinetic_energy": "N 76%, C 24%", "motion": "shifts CN groups"}, {"frequency_cm-1": 29, "symmetry": "T1u", "relative_intensity": 3, "raman_active": false, "kinetic_energy": "Cs 61%, Os 18%"}, {"frequency_cm-1": 31, "symmetry": "T2g", "relative_intensity": null, "raman_active": true, "kinetic_energy": "Cs 100%"}, {"frequency_cm-1": 145, "symmetry": "T1u", "relative_intensity": 7, "raman_active": false, "kinetic_energy": "Zn 74%, Os 23%"}, {"frequency_cm-1": 150, "symmetry": "T2u", "relative_intensity": null, "raman_active": false, "kinetic_energy": "N 87%", "motion": "shifts CN groups"}, {"frequency_cm-1": 203, "symmetry": "T1u", "relative_intensity": 8, "raman_active": false, "kinetic_energy": "N 75%", "motion": "shifts CN groups"}, {"frequency_cm-1": 227, "symmetry": "T2g", "relative_intensity": null, "raman_active": true, "kinetic_energy": "N 85%", "motion": "shifts CN groups"}, {"frequency_cm-1": 351, "symmetry": "T1g", "relative_intensity": null, "raman_active": false, "kinetic_energy": "C 76%, N 24%", "motion": "turns CN groups"}, {"frequency_cm-1": 448, "symmetry": "T1u", "relative_intensity": 0, "raman_active": false, "kinetic_energy": "N 46%, C 43%", "motion": "shifts CN groups"}, {"frequency_cm-1": 491, "symmetry": "T2g", "relative_intensity": null, "raman_active": true, "kinetic_energy": "C 85%", "motion": "turns CN groups"}, {"frequency_cm-1": 495, "symmetry": "Eg", "relative_intensity": null, "raman_active": true, "kinetic_energy": "N 56%, C 44%", "motion": "shifts CN groups"}, {"frequency_cm-1": 519, "symmetry": "T2u", "relative_intensity": null, "raman_active": false, "kinetic_energy": "C 87%", "motion": "turns CN groups"}, {"frequency_cm-1": 561, "symmetry": "A1g", "relative_intensity": null, "raman_active": true, "kinetic_energy": "N 57%, C 43%", "motion": "shifts CN groups"}, {"frequency_cm-1": 566, "symmetry": "T1u", "relative_intensity": 6, "raman_active": false, "kinetic_energy": "C 81%", "motion": "turns CN groups"}, {"frequency_cm-1": 2123, "symmetry": "T1u", "relative_intensity": 100, "raman_active": false, "kinetic_energy": "C 54%, N 46%", "motion": "stretches C–N"}, {"frequency_cm-1": 2137, "symmetry": "Eg", "relative_intensity": null, "raman_active": true, "kinetic_energy": "C 56%, N 44%", "motion": "stretches C–N"}, {"frequency_cm-1": 2212, "symmetry": "A1g", "relative_intensity": null, "raman_active": true, "kinetic_energy": "C 57%, N 43%", "motion": "stretches C–N"}]}}, "ground_state": {"method": "r²SCAN", "program": "dft", "energy_above_hull_meV_per_atom": 0, "magnetic_order": "none"}, "notes_on_the_results": {"notes": ["By symmetry, the optical modes are 2A1g + 2Eg + 3T2g, seen in Raman spectra alone; 6T1u, seen in infrared spectra alone; and 2T1g + 2T2u, seen in neither.", "No line or strength counts as a value, since the structure is unstable.", "The Born charges, as means over directions and each element's atoms, are 1.30 for Cs, 3.18 for Zn, −2.84 for Os, 0.96 for C and −1.45 for N. A line's dipole needn't follow from the mean Born charges, since their principal values run from 0.27 to 2.34 for C and from −2.69 to −0.83 for N. A flat surface's strongest phonon polariton, at which the permittivity is −1, lies at 2141 cm⁻¹.", "An imaginary frequency means that in r²SCAN the crystal would distort along that vibration. Moving the atoms along the vibration at 38i cm⁻¹ would lower the space group to I4/m, R-3 or C2/m, or further, depending on how its components are combined.", "The polar mode at 29 cm⁻¹ is so soft that a small error in the forces would move it far."]}, "run_times": {"this_property": ["r²SCAN DFPT Γ-point phonons, permittivity and Born charges with their ground state (16 atoms, 3×3×3 k-mesh, further k-points of its own for the field's response): 18 s on 16 vCPUs (AMD EPYC)."]}}